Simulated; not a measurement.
{"material": "amorphous SiO₂/largely crystalline HfO₂ with an oxide layer of 50% Eu and 50% Zr", "family": "dipole layers between amorphous silica and largely crystalline hafnia", "design": {"dopant": "Zr", "codopant": "Eu", "share": 50}, "added_cations_1e14_per_cm2": {"Eu": 3.63, "Zr": 3.63}, "method": "Learned potentials made this structure. NEP89 quenched the two films, and PET-MAD relaxed them, and then, with every mass set to 25 u, melted the middle of the stack at 5000 K, held it at 3200 K for 4.5 ps, cooled it to 1400 K in 9 ps and then to 100 K, and relaxed it. r²SCAN in VASP at 420 eV (PAW, Γ point, dipole correction) then relaxed it for up to 12 steps, towards 0.12 eV/Å. Atoms tagged 0 stayed where the potentials put them, and those tagged 2 moved as one body. A threshold shift is the vacuum step of a blank, which is the same stack with a layer of HfO₂, less this stack's. The learned potential is poor for open 4f shells, so it melted Y in place of Eu, and only the DFT relaxation tells the two apart. There Eu is trivalent, with its 4f electrons held in the core, so their levels are left out of the gap. Our DFT code has no PAW file of Eu, Gd or Yb with 4f in the core, so VASP calculated these cells. The undoped ones are our DFT code's.", "check_against_measurements": "This method missed its check: for six elements, differences between mean shifts were 0.32 V off, where 0.25 was allowed and predicting no change gives 0.44. That supports a large change's direction, and not its size. The other quantities are unchecked. No measured shift was compared for Eu. No measured shift was compared for Zr.", "limits": "There is no silicon channel, gate metal or fixed charge, and the layer was put at the interface by hand. The potentials have no explicit long-range electrostatics. PET-MAD's energies favour large dipoles more than r²SCAN's do, so it probably exaggerates differences between layers. The slab's free faces can set its gap. The melt's height is fixed by an assumed volume for each oxide, which the added thickness mostly repeats.", "note": "This is one small glass. Its step scatters from glass to glass by 0.6 to 1.2 V, depending on the layer, so only the mean of many is a prediction. A state's shares are of its weight inside VASP's PAW spheres, and another division would give other shares.", "zero_of_the_shifts": "The blank only adds HfO₂ to HfO₂, which should shift nothing, yet its vacuum step lies 0.26 ± 0.05 V from that of the stack with no layer, for an unknown cause. So the zero of these shifts is unsure by about that much, and those from the blank were mostly more negative than the measured ones.", "threshold_shift_of_all_cells_V": {"mean": -0.274, "standard_error": 0.07, "cells": 127, "mean_from_the_stack_with_no_layer": -0.013}, "r2SCAN": {"vacuum_step_hafnia_less_silica_eV": -1.779, "slab_gap_eV": 4.073, "highest_filled_state_shares": {"O": 0.94, "Si": 0.0, "Hf": 0.03, "Zr": 0.01, "Eu": 0.02}, "lowest_empty_state_shares": {"O": 0.13, "Si": 0.0, "Hf": 0.81, "Zr": 0.06, "Eu": 0.0}, "threshold_shift_V": 0.195, "largest_force_left_eV_per_angstrom": 0.321, "dopants": {"Eu": {"effective_coordination_number": 5.53, "oxygen_bond_angstrom": 2.319, "share_of_its_oxygens_on_Si": 0.5, "share_of_its_oxygens_on_Hf": 0.5}, "Zr": {"effective_coordination_number": 5.45, "oxygen_bond_angstrom": 2.087, "share_of_its_oxygens_on_Si": 0.17, "share_of_its_oxygens_on_Hf": 0.78}}, "Si_O_Si_bridges": 42, "oxygens_on_one_Si": 12, "O_O_bonds": 0}, "structure_from_the_learned_potentials": {"cell_angstrom": [10.5, 10.5, 29.0], "elements": "O O Si O O O O Si O O O Si O O O Si O Si Si O O O O O O O Si O Si Si O O O Si O O Si O Si O Si O O O O Si O O Si O Si O O O O Si O O Si O O Si Si O O Si Si O Si Si O O O Hf O Hf O Hf Hf Hf Hf Hf O O O O O Hf O O O O O O O Hf O Hf O Hf O Hf O O Hf O Hf O Hf O O O Hf O O O O Hf O O O O O Hf O Hf Hf O O O Hf O Hf O O O O Hf O Hf O O O O O O O O Zr O O Zr O O Zr O Eu Zr O O O Eu O Eu Eu O", "tags": "0111011001111001111101001101100101010000011001100000110001111011000011011112221212222212111212112221222111221211112221221212112112111111222221211111111111111111111111", "positions_angstrom": [[8.967, 6.445, 8.216], [1.314, 7.442, 13.84], [1.348, 3.559, 12.086], [4.782, 6.779, 9.841], [9.405, 0.626, 8.102], [9.907, 1.87, 16.965], [9.252, 5.135, 10.418], [9.169, 3.607, 6.347], [5.308, 5.463, 5.388], [0.104, 4.504, 16.196], [5.227, 9.779, 17.84], [8.902, 6.477, 11.309], [2.477, 7.069, 11.428], [7.286, 8.563, 7.979], [1.901, 3.538, 7.629], [1.176, 6.698, 12.293], [8.368, 0.233, 10.341], [2.048, 4.335, 9.048], [9.7, 10.367, 9.508], [2.769, 9.505, 9.717], [4.008, 9.13, 7.468], [3.647, 4.646, 9.08], [6.119, 5.39, 7.821], [0.86, 5.498, 8.889], [3.103, 1.142, 11.052], [6.242, 6.636, 14.612], [3.455, 10.267, 8.464], [7.888, 1.855, 12.29], [2.068, 10.356, 10.933], [6.698, 5.622, 6.269], [3.082, 10.198, 5.307], [0.555, 0.217, 10.354], [2.336, 0.606, 7.64], [0.656, 8.623, 14.891], [7.866, 4.524, 5.922], [2.136, 9.719, 12.39], [9.377, 0.523, 6.475], [7.292, 7.122, 5.913], [1.704, 3.716, 6.026], [3.676, 7.601, 5.173], [1.979, 0.696, 6.045], [8.322, 6.457, 12.835], [4.776, 7.699, 12.406], [3.804, 6.419, 7.353], [4.608, 0.813, 8.987], [5.231, 4.061, 11.891], [5.812, 0.532, 11.254], [8.884, 2.026, 6.023], [8.414, 7.812, 8.89], [9.402, 3.874, 7.932], [4.685, 5.792, 8.544], [0.396, 0.261, 5.897], [1.727, 3.615, 10.481], [1.076, 5.114, 12.612], [2.661, 4.949, 5.463], [9.754, 5.168, 8.837], [0.123, 4.007, 5.664], [10.422, 2.729, 12.13], [7.392, 0.448, 11.603], [4.028, 5.149, 11.811], [7.937, 7.42, 10.396], [7.172, 8.71, 6.346], [9.155, 2.456, 13.056], [4.992, 2.9, 10.8], [8.358, 9.813, 5.976], [4.127, 9.036, 5.852], [3.829, 6.07, 5.77], [2.122, 2.226, 5.469], [4.101, 6.71, 11.342], [4.626, 1.359, 10.528], [5.762, 9.239, 5.68], [9.692, 8.796, 9.09], [3.736, 7.48, 16.076], [7.05, 2.994, 18.406], [9.647, 9.174, 14.675], [3.85, 9.281, 22.292], [0.349, 5.4, 23.772], [2.097, 1.444, 23.396], [3.859, 8.156, 18.03], [7.346, 4.037, 22.302], [5.63, 5.775, 19.684], [2.099, 6.696, 23.4], [9.088, 5.447, 21.821], [7.35, 7.844, 23.827], [9.086, 0.196, 21.809], [0.348, 7.842, 23.823], [4.491, 10.414, 14.741], [0.348, 4.034, 22.298], [2.548, 2.064, 19.036], [9.447, 1.655, 14.471], [7.574, 1.402, 19.5], [5.601, 8.166, 22.012], [8.901, 3.951, 18.158], [2.097, 5.446, 21.817], [7.333, 9.501, 20.153], [0.477, 8.324, 18.213], [7.346, 2.592, 23.825], [7.348, 9.283, 22.292], [9.095, 2.92, 22.009], [8.997, 5.389, 19.71], [9.097, 8.166, 22.008], [0.347, 9.282, 22.294], [7.343, 0.15, 23.767], [3.801, 4.727, 16.156], [7.029, 4.988, 13.64], [9.442, 9.728, 17.801], [9.094, 1.446, 23.395], [5.596, 2.92, 22.011], [2.012, 0.317, 19.719], [5.6, 5.448, 21.819], [3.879, 9.85, 20.135], [5.566, 4.402, 18.061], [0.665, 2.922, 18.18], [5.468, 3.697, 13.475], [3.85, 0.147, 23.765], [2.1, 2.917, 22.006], [0.348, 2.59, 23.818], [9.084, 0.098, 19.683], [5.595, 0.197, 21.807], [3.849, 7.841, 23.823], [0.431, 4.298, 20.1], [2.098, 8.167, 22.008], [7.207, 4.094, 20.166], [5.6, 6.696, 23.405], [2.103, 6.986, 18.152], [3.73, 3.11, 17.639], [5.596, 1.442, 23.395], [0.515, 7.712, 16.249], [3.84, 4.407, 20.143], [0.34, 0.149, 23.765], [5.728, 0.166, 19.669], [5.554, 6.972, 17.897], [2.25, 5.6, 19.744], [7.218, 4.583, 15.846], [2.104, 4.476, 18.086], [0.347, 9.412, 20.123], [7.345, 5.4, 23.783], [9.097, 6.697, 23.404], [3.845, 2.589, 23.825], [3.848, 4.033, 22.299], [2.095, 0.194, 21.812], [0.154, 1.409, 19.514], [3.848, 5.399, 23.774], [3.924, 6.979, 19.8], [10.346, 7.238, 11.577], [2.277, 2.853, 13.182], [7.552, 9.751, 12.617], [1.708, 9.82, 15.045], [9.002, 3.49, 15.884], [5.267, 1.84, 18.554], [1.999, 2.421, 16.635], [5.651, 0.515, 16.252], [7.396, 1.791, 16.616], [2.147, 9.556, 18.144], [5.445, 5.803, 16.291], [7.447, 6.579, 19.705], [1.89, 5.795, 16.214], [8.986, 0.293, 15.996], [4.472, 2.124, 16.055], [10.312, 6.787, 19.225], [6.614, 4.879, 11.656], [2.708, 1.489, 14.777], [7.251, 9.868, 15.603], [3.499, 8.734, 13.806], [7.627, 8.306, 13.984], [8.729, 3.869, 13.79]]}, "structure_after_r2SCAN": {"cell_angstrom": [10.5, 10.5, 29.0], "elements": "O O Si O O O O Si O O O Si O O O Si O Si Si O O O O O O O Si O Si Si O O O Si O O Si O Si O Si O O O O Si O O Si O Si O O O O Si O O Si O O Si Si O O Si Si O Si Si O O O Hf O Hf O Hf Hf Hf Hf Hf O O O O O Hf O O O O O O O Hf O Hf O Hf O Hf O O Hf O Hf O Hf O O O Hf O O O O Hf O O O O O Hf O Hf Hf O O O Hf O Hf O O O O Hf O Hf O O O O O O O O Zr O O Zr O O Zr O Eu Zr O O O Eu O Eu Eu O", "tags": "0111011001111001111101001101100101010000011001100000110001111011000011011112221212222212111212112221222111221211112221221212112112111111222221211111111111111111111111", "positions_angstrom": [[8.967, 6.445, 8.216], [1.109, 7.143, 13.714], [1.366, 3.405, 11.971], [4.799, 6.796, 9.821], [9.405, 0.626, 8.102], [9.695, 1.34, 16.824], [9.198, 5.056, 10.384], [9.169, 3.607, 6.347], [5.308, 5.463, 5.388], [-0.047, 3.884, 16.306], [5.018, 9.145, 17.642], [8.876, 6.405, 11.259], [2.562, 7.082, 11.566], [7.286, 8.563, 7.979], [1.901, 3.538, 7.629], [1.138, 6.544, 12.155], [8.373, 0.197, 10.329], [2.043, 4.323, 9.027], [9.712, 10.356, 9.497], [2.796, 9.498, 9.743], [4.008, 9.13, 7.468], [3.627, 4.682, 9.102], [6.119, 5.39, 7.821], [0.86, 5.498, 8.889], [3.122, 1.112, 11.081], [6.1, 6.261, 14.477], [3.455, 10.267, 8.464], [7.879, 2.017, 12.09], [2.069, 10.34, 10.954], [6.698, 5.622, 6.269], [3.082, 10.198, 5.307], [0.571, 0.187, 10.345], [2.336, 0.606, 7.64], [0.39, 8.227, 14.786], [7.866, 4.524, 5.922], [2.094, 9.776, 12.459], [9.377, 0.523, 6.475], [7.292, 7.122, 5.913], [1.704, 3.716, 6.026], [3.676, 7.601, 5.173], [1.979, 0.696, 6.045], [8.311, 6.357, 12.781], [4.946, 7.679, 12.342], [3.804, 6.419, 7.353], [4.608, 0.813, 8.987], [5.24, 4.014, 11.825], [5.828, 0.538, 11.238], [8.884, 2.026, 6.023], [8.414, 7.812, 8.89], [9.402, 3.874, 7.932], [4.685, 5.792, 8.544], [0.396, 0.261, 5.897], [1.733, 3.479, 10.377], [1.061, 4.965, 12.408], [2.661, 4.949, 5.463], [9.754, 5.168, 8.837], [0.123, 4.007, 5.664], [10.471, 2.537, 12.042], [7.413, 0.535, 11.57], [4.056, 5.137, 11.809], [7.914, 7.408, 10.397], [7.172, 8.71, 6.346], [9.186, 2.347, 12.96], [4.962, 2.901, 10.706], [8.358, 9.813, 5.976], [4.127, 9.036, 5.852], [3.829, 6.07, 5.77], [2.122, 2.226, 5.469], [4.183, 6.683, 11.322], [4.63, 1.344, 10.518], [5.762, 9.239, 5.68], [9.695, 8.784, 9.09], [3.475, 6.99, 15.871], [6.811, 2.409, 18.246], [9.422, 8.802, 14.477], [3.639, 8.697, 22.033], [0.138, 4.816, 23.513], [1.886, 0.86, 23.137], [3.627, 7.575, 17.828], [7.135, 3.453, 22.043], [5.383, 5.169, 19.438], [1.888, 6.113, 23.141], [8.877, 4.863, 21.562], [7.139, 7.261, 23.568], [8.875, -0.388, 21.55], [0.137, 7.259, 23.564], [4.433, 9.871, 14.574], [0.137, 3.45, 22.039], [2.384, 1.443, 18.728], [9.306, 1.396, 14.299], [7.342, 0.796, 19.28], [5.39, 7.583, 21.752], [8.522, 3.468, 17.926], [1.886, 4.862, 21.558], [7.138, 8.919, 19.914], [0.234, 7.769, 17.996], [7.135, 2.008, 23.566], [7.137, 8.699, 22.034], [8.884, 2.337, 21.75], [8.754, 4.834, 19.457], [8.886, 7.583, 21.749], [0.136, 8.698, 22.035], [7.132, -0.434, 23.508], [3.623, 4.184, 15.881], [7.121, 4.781, 13.543], [9.254, 9.221, 17.565], [8.883, 0.862, 23.136], [5.385, 2.336, 21.752], [1.806, -0.265, 19.469], [5.388, 4.865, 21.56], [3.671, 9.25, 19.906], [5.346, 3.788, 17.817], [0.559, 2.355, 17.919], [5.518, 3.551, 13.363], [3.638, -0.437, 23.506], [1.889, 2.333, 21.747], [0.137, 2.006, 23.559], [8.902, -0.444, 19.424], [5.384, -0.387, 21.548], [3.638, 7.258, 23.564], [0.228, 3.731, 19.811], [1.887, 7.583, 21.749], [6.969, 3.499, 19.963], [5.389, 6.112, 23.146], [1.845, 6.413, 17.955], [3.56, 2.533, 17.332], [5.385, 0.859, 23.136], [0.218, 7.195, 16.051], [3.647, 3.816, 19.939], [0.129, -0.435, 23.506], [5.537, -0.47, 19.424], [5.276, 6.35, 17.678], [2.053, 5.004, 19.498], [7.076, 4.18, 15.625], [2.028, 3.894, 17.862], [0.129, 8.842, 19.889], [7.134, 4.816, 23.524], [8.886, 6.113, 23.145], [3.634, 2.005, 23.566], [3.637, 3.45, 22.04], [1.884, -0.39, 21.554], [-0.014, 0.835, 19.286], [3.637, 4.815, 23.515], [3.69, 6.378, 19.585], [10.358, 7.123, 11.396], [2.302, 2.777, 13.095], [7.656, 10.003, 12.733], [1.473, 9.385, 15.031], [8.786, 3.019, 15.802], [5.075, 1.176, 18.207], [1.835, 1.886, 16.342], [5.479, 0.03, 16.142], [7.211, 1.37, 16.398], [1.927, 8.962, 17.939], [5.276, 5.23, 16.034], [7.185, 5.974, 19.478], [1.682, 5.243, 15.955], [8.801, -0.162, 15.741], [4.327, 1.63, 15.73], [10.011, 6.248, 18.978], [6.61, 4.847, 11.578], [2.56, 1.019, 14.401], [7.047, 9.406, 15.487], [3.267, 8.24, 13.814], [7.023, 8.169, 13.556], [8.881, 3.752, 13.76]]}, "run_times": ["melt and quench of 2 cells with the learned potential PET-MAD, 64 runs (166 atoms): 3,130 to 5,239 s each on 4 vCPUs (AMD EPYC, Intel Xeon).", "r²SCAN relaxation in VASP, 128 runs (166 atoms): 823 to 12,157 s each on 16 vCPUs (AMD EPYC, Intel Xeon).", "HSE06 single point in VASP, 4 runs (166 atoms): 1,653 to 2,322 s each on 16 vCPUs (AMD EPYC, Intel Xeon)."]}